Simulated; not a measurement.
{"material": "amorphous SiO₂/largely crystalline HfO₂ with an oxide layer of 75% Ce and 25% Al", "family": "dipole layers between amorphous silica and largely crystalline hafnia", "design": {"dopant": "Al", "codopant": "Ce", "share": 75}, "added_cations_1e14_per_cm2": {"Al": 1.81, "Ce": 5.44}, "method": "Learned potentials made this structure. NEP89 quenched the two films, and PET-MAD relaxed them, and then, with every mass set to 25 u, melted the middle of the stack at 5000 K, held it at 3200 K for 4.5 ps, cooled it to 1400 K in 9 ps and then to 100 K, and relaxed it. r²SCAN at 500 eV (PAW, Γ point, dipole correction) then relaxed it for up to 12 steps, towards 0.12 eV/Å. Atoms tagged 0 stayed where the potentials put them, and those tagged 2 moved as one body. The undoped stacks' and crystalline oxides' values were calculated beforehand in the DFT code, with the same PAW files. A threshold shift is the vacuum step of a blank, which is the same stack with a layer of HfO₂, less this stack's.", "check_against_measurements": "This method missed its check: for six elements, differences between mean shifts were 0.32 V off, where 0.25 was allowed and predicting no change gives 0.44. That supports a large change's direction, and not its size. The other quantities are unchecked. Measured with Al alone, in other stacks: +40 mV for each 10¹⁴/cm² (Suarez-Segovia et al., IEEE Electron Device Letters), and +0.12 V for 0.56 nm of its oxide (Zheng et al., IEEE Transactions on Electron Devices, 2022). No measured shift was compared for Ce.", "limits": "There is no silicon channel, gate metal or fixed charge, and the layer was put at the interface by hand. The potentials have no explicit long-range electrostatics. PET-MAD's energies favour large dipoles more than r²SCAN's do, so it probably exaggerates differences between layers. The slab's free faces can set its gap. The melt's height is fixed by an assumed volume for each oxide, which the added thickness mostly repeats.", "note": "This is one small glass. Its step scatters from glass to glass by 0.6 to 1.2 V, depending on the layer, so only the mean of many is a prediction. A state's shares are as the DFT code divides it among the atoms, and another division would give other shares.", "zero_of_the_shifts": "The blank only adds HfO₂ to HfO₂, which should shift nothing, yet its vacuum step lies 0.26 ± 0.05 V from that of the stack with no layer, for an unknown cause. So the zero of these shifts is unsure by about that much, and those from the blank were mostly more negative than the measured ones.", "threshold_shift_of_all_cells_V": {"mean": -0.369, "standard_error": 0.062, "cells": 121, "mean_from_the_stack_with_no_layer": -0.102}, "r2SCAN": {"vacuum_step_hafnia_less_silica_eV": -1.621, "slab_gap_eV": 0.875, "highest_filled_state_shares": {"O": 0.94, "Si": 0.01, "Hf": 0.04, "Al": 0.0, "Ce": 0.02}, "lowest_empty_state_shares": {"O": 0.03, "Si": 0.0, "Hf": 0.0, "Al": 0.0, "Ce": 0.97}, "threshold_shift_V": -0.765, "largest_force_left_eV_per_angstrom": 0.074, "dopants": {"Al": {"effective_coordination_number": 4.32, "oxygen_bond_angstrom": 1.816, "share_of_its_oxygens_on_Si": 0.56, "share_of_its_oxygens_on_Hf": 0.33}, "Ce": {"effective_coordination_number": 4.44, "oxygen_bond_angstrom": 2.209, "share_of_its_oxygens_on_Si": 0.46, "share_of_its_oxygens_on_Hf": 0.46}}, "Si_O_Si_bridges": 38, "oxygens_on_one_Si": 20, "O_O_bonds": 0}, "structure_from_the_learned_potentials": {"cell_angstrom": [10.5, 10.5, 29.0], "elements": "O Si Si Si O O O Si O O O Si Si O Si O Si Si Si O Si O O Si O O O Si Si O O O O O Si O O Si O O Si O O O O Si O O Si O O O O Si O Si O O O Si Si O O Si O O O O O O O O Hf O O Hf O O O O Hf O O Hf Hf O Hf O O O Hf O Hf O O O O O Hf O Hf O O O Hf O O Hf O O Hf Hf O O Hf O O O O Hf Hf O O O O Hf O Hf O O Hf O O O Hf O O O Hf O Hf O O Hf Al O O Ce Ce O Ce O O Al O O Ce O Ce O O Ce O O O O O", "tags": "11100011111001000110111001011001110001011000001100101011000001110010000121212211121221122211111221212111221211112122221122111122221211222222112111111111111111111111111", "positions_angstrom": [[4.345, 9.708, 11.021], [5.244, 5.397, 13.942], [6.717, 6.991, 8.951], [1.159, 3.825, 5.812], [6.919, 7.622, 5.828], [6.469, 1.469, 6.049], [9.98, 4.504, 9.864], [9.55, 6.751, 13.25], [9.11, 6.541, 11.638], [7.706, 9.723, 10.703], [3.106, 7.682, 9.907], [8.874, 3.632, 6.138], [10.361, 4.846, 8.313], [9.806, 8.475, 16.286], [3.841, 4.795, 5.616], [1.033, 4.197, 7.399], [7.846, 0.888, 6.727], [8.229, 0.539, 9.873], [3.237, 9.288, 9.898], [4.77, 3.497, 5.217], [7.947, 2.604, 12.021], [9.861, 0.678, 9.962], [1.81, 10.021, 10.253], [8.081, 8.376, 6.712], [1.217, 0.791, 8.049], [5.7, 6.095, 17.476], [1.856, 8.238, 7.23], [9.69, 7.32, 17.428], [0.59, 10.418, 9.256], [8.982, 2.022, 6.431], [10.392, 9.069, 8.682], [6.728, 2.418, 13.065], [7.728, 5.836, 9.506], [8.05, 4.164, 11.602], [2.26, 1.358, 6.946], [3.602, 4.779, 7.215], [3.718, 9.927, 8.439], [9.977, 1.606, 14.1], [2.317, 4.683, 5.024], [7.626, 1.813, 10.655], [5.11, 2.543, 13.219], [7.567, 8.204, 8.271], [1.594, 2.268, 5.797], [10.159, 4.002, 5.186], [4.715, 6.122, 5.294], [6.066, 3.047, 6.1], [2.687, 6.07, 12.461], [5.891, 7.406, 10.279], [0.318, 7.854, 7.705], [0.245, 6.421, 8.479], [4.393, 1.582, 12.114], [8.157, 9.908, 6.17], [2.918, 10.055, 13.241], [4.162, 3.597, 8.158], [2.336, 7.725, 15.378], [8.741, 5.264, 10.656], [7.372, 3.883, 5.576], [3.384, 2.216, 7.758], [7.768, 0.681, 8.312], [3.17, 9.232, 7.063], [5.41, 7.195, 6.304], [4.034, 4.15, 9.666], [9.263, 5.349, 13.974], [4.241, 10.499, 12.445], [5.585, 6.609, 7.819], [2.811, 0.039, 6.17], [4.593, 1.971, 14.637], [9.612, 7.793, 6.584], [8.996, 4.578, 7.46], [4.389, 8.449, 6.372], [5.712, 3.369, 7.672], [5.669, 6.511, 12.81], [4.184, 0.051, 23.548], [4.186, 7.927, 18.667], [5.656, 0.052, 22.163], [5.581, 1.446, 18.9], [2.891, 8.808, 23.92], [8.176, 7.05, 21.968], [9.139, 2.511, 15.196], [8.26, 7.386, 18.329], [2.78, 0.307, 19.88], [8.179, 3.551, 21.97], [6.835, 8.637, 20.303], [4.184, 3.551, 23.55], [6.768, 5.304, 22.454], [2.7, 0.456, 16.073], [10.07, 4.428, 15.553], [5.651, 7.052, 22.16], [0.085, 1.801, 23.971], [0.084, 8.802, 23.973], [7.927, 3.67, 19.717], [0.243, 7.234, 18.697], [0.616, 3.454, 19.2], [6.098, 1.981, 16.93], [1.801, 5.085, 20.282], [2.93, 0.052, 21.962], [5.332, 8.8, 23.976], [2.046, 8.915, 20.229], [9.436, 3.551, 23.551], [9.414, 2.343, 19.359], [1.517, 5.306, 22.449], [0.391, 3.238, 17.178], [9.873, 10.476, 14.377], [7.524, 10.255, 15.624], [1.521, 1.803, 22.447], [0.4, 7.054, 22.158], [7.148, 5.583, 20.259], [6.771, 1.801, 22.456], [4.19, 1.8, 20.391], [4.891, 8.691, 16.051], [6.05, 4.134, 16.855], [9.126, 6.9, 20.074], [5.656, 3.552, 22.163], [2.607, 3.222, 18.524], [1.52, 8.804, 22.446], [0.405, 0.053, 22.157], [0.082, 5.303, 23.973], [5.329, 5.303, 23.976], [1.434, 4.813, 14.979], [3.745, 3.835, 19.999], [9.434, 7.052, 23.55], [8.182, 0.045, 21.97], [4.349, 5.799, 20.028], [7.898, 3.715, 17.669], [7.06, 1.778, 20.354], [8.337, 10.139, 19.882], [2.928, 3.554, 21.966], [9.438, 0.049, 23.549], [8.142, 5.304, 23.924], [8.145, 1.804, 23.925], [3.924, 6.998, 16.63], [2.888, 5.308, 23.92], [5.592, 3.568, 18.986], [9.655, 4.873, 19.807], [6.769, 8.802, 22.453], [2.924, 7.061, 21.964], [0.403, 3.554, 22.158], [2.892, 1.804, 23.919], [4.181, 7.053, 23.549], [5.332, 1.801, 23.976], [2.515, 6.976, 19.526], [2.526, 6.204, 17.735], [8.142, 8.801, 23.926], [5.851, 7.001, 19.3], [2.064, 6.33, 14.159], [9.543, 0.031, 18.25], [1.034, 1.901, 14.4], [1.638, 9.695, 14.878], [2.502, 2.818, 16.057], [3.982, 6.011, 14.779], [8.569, 1.403, 17.187], [8.5, 8.01, 13.705], [9.578, 8.776, 20.497], [8.787, 9.203, 15.038], [0.548, 7.242, 13.565], [4.712, 4.121, 13.0], [5.324, 0.085, 15.771], [9.321, 2.017, 12.673], [6.728, 8.429, 12.066], [6.334, 4.822, 14.984], [5.557, 9.926, 13.261], [3.933, 5.95, 10.945], [4.055, 0.255, 18.364], [9.654, 5.89, 16.703], [1.427, 1.748, 20.284], [6.995, 0.091, 18.399], [4.078, 3.938, 16.479]]}, "structure_after_r2SCAN": {"cell_angstrom": [10.5, 10.5, 29.0], "elements": "O Si Si Si O O O Si O O O Si Si O Si O Si Si Si O Si O O Si O O O Si Si O O O O O Si O O Si O O Si O O O O Si O O Si O O O O Si O Si O O O Si Si O O Si O O O O O O O O Hf O O Hf O O O O Hf O O Hf Hf O Hf O O O Hf O Hf O O O O O Hf O Hf O O O Hf O O Hf O O Hf Hf O O Hf O O O O Hf Hf O O O O Hf O Hf O O Hf O O O Hf O O O Hf O Hf O O Hf Al O O Ce Ce O Ce O O Al O O Ce O Ce O O Ce O O O O O", "tags": "11100011111001000110111001011001110001011000001100101011000001110010000121212211121221122211111221212111221211112122221122111122221211222222112111111111111111111111111", "positions_angstrom": [[4.343, 9.768, 10.999], [5.21, 5.569, 13.824], [6.708, 7.012, 8.933], [1.159, 3.825, 5.812], [6.919, 7.622, 5.828], [6.469, 1.469, 6.049], [9.968, 4.541, 9.875], [9.517, 6.962, 13.109], [9.093, 6.69, 11.512], [7.682, 9.853, 10.704], [3.108, 7.727, 9.872], [8.874, 3.632, 6.138], [10.361, 4.846, 8.313], [9.81, 8.709, 16.112], [3.841, 4.795, 5.616], [1.033, 4.197, 7.399], [7.846, 0.888, 6.727], [8.234, 0.638, 9.858], [3.223, 9.325, 9.887], [4.77, 3.497, 5.217], [7.913, 2.744, 11.933], [9.862, 0.71, 9.957], [1.798, 10.042, 10.254], [8.081, 8.376, 6.712], [1.217, 0.791, 8.049], [5.66, 6.351, 17.308], [1.856, 8.238, 7.23], [9.667, 7.574, 17.274], [0.578, 10.427, 9.248], [8.982, 2.022, 6.431], [10.392, 9.069, 8.682], [6.696, 2.527, 12.979], [7.695, 5.841, 9.457], [7.993, 4.315, 11.591], [2.26, 1.358, 6.946], [3.602, 4.779, 7.215], [3.718, 9.927, 8.439], [9.982, 1.818, 13.952], [2.317, 4.683, 5.024], [7.626, 1.961, 10.556], [5.08, 2.709, 13.081], [7.567, 8.204, 8.271], [1.594, 2.268, 5.797], [10.159, 4.002, 5.186], [4.715, 6.122, 5.294], [6.066, 3.047, 6.1], [2.669, 6.195, 12.362], [5.888, 7.473, 10.244], [0.318, 7.854, 7.705], [0.245, 6.421, 8.479], [4.388, 1.752, 11.95], [8.157, 9.908, 6.17], [2.902, 10.297, 13.16], [4.162, 3.597, 8.158], [2.288, 7.919, 15.206], [8.73, 5.355, 10.613], [7.372, 3.883, 5.576], [3.384, 2.216, 7.758], [7.768, 0.681, 8.312], [3.17, 9.232, 7.063], [5.41, 7.195, 6.304], [4.034, 4.143, 9.666], [9.205, 5.586, 13.867], [4.224, 10.683, 12.351], [5.585, 6.609, 7.819], [2.811, 0.039, 6.17], [4.498, 2.174, 14.483], [9.612, 7.793, 6.584], [8.996, 4.578, 7.46], [4.389, 8.449, 6.372], [5.712, 3.369, 7.672], [5.641, 6.705, 12.734], [4.109, 0.324, 23.353], [4.121, 8.182, 18.477], [5.581, 0.325, 21.968], [5.534, 1.728, 18.733], [2.816, 9.081, 23.725], [8.101, 7.323, 21.774], [9.136, 2.742, 15.017], [8.232, 7.671, 18.142], [2.736, 0.583, 19.685], [8.104, 3.824, 21.775], [6.768, 8.91, 20.106], [4.109, 3.824, 23.356], [6.693, 5.577, 22.26], [2.628, 0.702, 15.961], [10.028, 4.668, 15.427], [5.576, 7.325, 21.966], [0.01, 2.074, 23.776], [0.009, 9.075, 23.778], [7.892, 3.94, 19.551], [0.21, 7.504, 18.549], [0.562, 3.71, 19.035], [6.046, 2.24, 16.75], [1.748, 5.335, 20.086], [2.856, 0.325, 21.767], [5.257, 9.073, 23.781], [1.999, 9.195, 20.03], [9.361, 3.824, 23.356], [9.366, 2.6, 19.202], [1.442, 5.579, 22.254], [0.342, 3.462, 17.014], [9.854, 10.7, 14.271], [7.488, 10.462, 15.476], [1.446, 2.076, 22.253], [0.325, 7.327, 21.963], [7.088, 5.854, 20.06], [6.696, 2.074, 22.261], [4.138, 2.066, 20.218], [4.789, 8.914, 15.851], [6.008, 4.388, 16.72], [9.066, 7.172, 19.909], [5.581, 3.825, 21.969], [2.564, 3.453, 18.342], [1.445, 9.077, 22.251], [0.33, 0.326, 21.962], [0.008, 5.576, 23.778], [5.254, 5.576, 23.782], [1.382, 5.02, 14.837], [3.682, 4.104, 19.826], [9.359, 7.325, 23.356], [8.107, 0.318, 21.775], [4.281, 6.063, 19.845], [7.869, 3.947, 17.491], [7.013, 2.04, 20.162], [8.28, 10.419, 19.698], [2.854, 3.827, 21.772], [9.364, 0.322, 23.355], [8.067, 5.577, 23.729], [8.07, 2.077, 23.73], [3.881, 7.209, 16.474], [2.814, 5.58, 23.725], [5.536, 3.836, 18.814], [9.601, 5.138, 19.636], [6.694, 9.075, 22.259], [2.849, 7.334, 21.77], [0.328, 3.827, 21.963], [2.817, 2.077, 23.724], [4.106, 7.326, 23.354], [5.258, 2.074, 23.782], [2.444, 7.247, 19.342], [2.453, 6.456, 17.556], [8.067, 9.074, 23.732], [5.782, 7.27, 19.134], [2.018, 6.524, 14.015], [9.51, 0.298, 18.071], [1.037, 2.105, 14.224], [1.594, 9.898, 14.775], [2.466, 3.035, 15.916], [3.944, 6.177, 14.645], [8.522, 1.659, 16.993], [8.473, 8.228, 13.559], [9.493, 9.052, 20.325], [8.759, 9.427, 14.893], [0.52, 7.446, 13.396], [4.725, 4.299, 12.844], [5.289, 0.321, 15.687], [9.313, 2.166, 12.523], [6.626, 8.59, 12.007], [6.325, 5.017, 14.837], [5.541, 10.149, 13.183], [3.923, 5.982, 10.849], [4.035, 0.526, 18.17], [9.637, 6.137, 16.574], [1.37, 2.014, 20.098], [6.946, 0.363, 18.197], [4.051, 4.182, 16.337]]}, "run_times": ["melt and quench of 2 cells with the learned potential PET-MAD, 64 runs (167 atoms): 2,063 to 5,557 s each on 4 vCPUs (AMD EPYC, Intel Xeon).", "r²SCAN relaxation, 128 runs (167 atoms): 404 to 10,695 s each on 16 vCPUs (AMD EPYC, Intel Xeon).", "HSE06 single point, 3 runs (167 atoms): 471 to 1,102 s each on 16 vCPUs (AMD EPYC, Intel Xeon)."]}